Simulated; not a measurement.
{"formula": "Cr2CoB2", "space_group": "Immm", "property": "orbital make-up of the electronic states", "method": {"name": "r²SCAN, with Löwdin's projections of the states", "program": "our DFT code", "known_error": "In our tests on 61 crystals, our DFT code and VASP agreed within 0.05 eV on a centre and 1 point on a share nine times in ten, but another choice of orbitals often changes a share by 10 to 60% of itself, and typically moves a centre by 0.1 eV, or by 0.3 for an early metal's d and 0.7 for a metal's p."}, "notes": ["Our DFT code projects the states on free atoms' orbitals, made orthogonal by Löwdin's method, and our own script averages over energy, so counts and shares are approximate.", "A shell's centre is the mean energy of the middle 80% of its filled states, over all its element's atoms, and its marks are the means around their 10% and 90% points. Its count includes its share of the bonds, so a formally empty shell has one too.", "Energies are from the Fermi level, and states are counted down to −12 eV, or −17 for Cr 3d and B 2p. A shell may have gaps between its marks, so its centre is a mean and needn't be a level. Weight in a distant band can pull a mark far out, and the centre too.", "Densities of states are of both spins, and are converged to about 5%, except beside narrow peaks and in dips. Those at the Fermi level are averaged over about 0.1 eV, so beside a steep edge they take in its tail.", "The rest of the states lies in shells that aren't named, such as most elements' outer s, or in no orbital, as between the atoms. Most metals' empty p shells aren't projected on, so their neighbours' counts and shares take in part of that weight.", "The remaining notes are on the crystal's structure and ground state.", "r²SCAN puts the magnetic metals Cr, Fe and Co too low in energy beside many of their compounds, so one that has been made can seem unstable, most of all where that element is among its competing phases.", "r²SCAN can give a metal moments that are too large, or that the real one lacks, and can choose the wrong order."], "structure": {"cell": {"a": 2.985, "b": 4.396, "c": 6.713}, "sites": [["Cr", "4i", 0, 0, 0.2988], ["Co", "2b", 0, 0.5, 0.5], ["B", "4g", 0, 0.3016, 0]], "relaxed_in": "r²SCAN", "starting_structure": "a guess, made by putting other elements into another crystal's structure, and relaxing or resizing it with learned potentials"}, "values": {"filled_shells": {"Cr 3d": {"electrons_per_atom": 5.1, "centre_eV": -2.56, "lower_mark_eV": -5.9, "upper_mark_eV": -0.5}, "Co 3d": {"electrons_per_atom": 7.8, "centre_eV": -2.4, "lower_mark_eV": -4.9, "upper_mark_eV": -0.5}, "B 2p": {"electrons_per_atom": 2.6, "centre_eV": -4.79, "lower_mark_eV": -8.5, "upper_mark_eV": -2.1}}, "states_at_the_fermi_level_per_eV_per_atom": 0.83, "mean_states_per_eV_per_atom_in_ranges_from_the_fermi_level": {"−1.5 to 0 eV": 0.82, "−0.3 to 0 eV": 0.63, "0 to 0.3 eV": 0.64, "0 to 1.5 eV": 0.78}, "shares_at_the_fermi_level_percent": {"Cr 3d": 65, "Co 3d": 28, "B 2p": 4, "the rest": 3}, "states_at_the_fermi_level_per_eV_per_atom_of_its_element": {"Cr 3d": 1.35, "Co 3d": 1.18, "B 2p": 0.091}}, "ground_state": {"method": "r²SCAN", "program": "our DFT code", "energy_above_hull_meV_per_atom": 71, "magnetic_order": "antiferromagnetic"}, "notes_on_the_results": {"notes": ["Within 1.5 eV of the Fermi level the density of states, per eV and atom and averaged over about 0.1 eV, is highest (1.39) at +1.20 eV. Within 1.5 eV of the Fermi level it is lowest (0.27) at +0.40 eV."]}, "run_times": {"this_property": ["Our DFT code, r²SCAN single point with density of states (5 atoms, 14×14×14 k-mesh, 26×26×26 k-mesh for the density of states, spin-polarised): 84 s on 16 vCPUs (AMD EPYC)."]}}